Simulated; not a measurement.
{"formula": "Li2AgPuBr8", "space_group": "P-1", "property": "Bader charges", "method": {"name": "r²SCAN+U (U = 1 eV on Pu), with Bader's analysis of the density", "program": "our DFT code", "known_error": "In our tests on over 100 crystals, our DFT code's and VASP's mean charges of an element differed by 0.01 e in the median, and by about 0.3 e at most, in perchlorates, where our DFT code's match a calculation with all the electrons."}, "notes": ["Sites are numbered by element in the order of the structure's list, and are given only where an element's atoms differ by 0.05 e or more.", "A Bader charge is not an oxidation state: in a salt it's usually smaller, and in an alloy it also counts how the atoms share the space.", "Our own script averages the atoms' charges, and gives any maximum of the density on a bond between two like atoms of a non-metal or metalloid to those atoms.", "The values leave out spin–orbit coupling.", "The remaining notes are on the crystal's structure and ground state.", "r²SCAN+U can choose the wrong magnetic order, or give one to a crystal that really has none."], "caution": "The crystal's structure or ground state is in some doubt; see the notes after the results.", "values": {"mean_charges_e": {"Li": 0.91, "Ag": 0.65, "Pu": 2.11, "Br": -0.57}, "charges_of_unlike_sites_e": {"Br1": -0.45, "Br2": -0.61, "Br3": -0.66, "Br4": -0.58}, "mean_basin_volumes_Å3": {"Li": 4.1, "Ag": 19.1, "Pu": 19.2, "Br": 39.2}}, "structure": {"cell": {"a": 6.7, "b": 6.957, "c": 8.007, "alpha": 87.25, "beta": 87.97, "gamma": 78.2}, "sites": [["Li", "2i", 0.4517, 0.4456, 0.2476], ["Ag", "1a", 0, 0, 0], ["Pu", "1b", 0, 0, 0.5], ["Br", "2i", 0.1909, 0.1541, 0.7536], ["Br", "2i", 0.2511, 0.1555, 0.276], ["Br", "2i", 0.2599, 0.6377, 0.5165], ["Br", "2i", 0.299, 0.6817, 0.0034]], "relaxed_in": "r²SCAN+U (U = 1 eV on Pu)", "starting_structure": "a calculated one from the Alexandria database"}, "ground_state": {"method": "r²SCAN+U", "program": "our DFT code", "energy_above_hull_meV_per_atom": 49, "magnetic_order": "antiferromagnetic"}, "notes_on_the_results": {"notes": ["The remaining notes are on the crystal's structure and ground state.", "The ground state's moments on plutonium are the spins alone, without the orbital moments that spin–orbit coupling brings. The real moments on plutonium, and their order, may be quite different, or they may vanish."]}, "run_times": {"this_property": ["Our DFT code, r²SCAN+U single point with Bader charges (24 atoms, 126 k-points, spin-polarised): 1.8 min on 16 vCPUs (Intel Xeon)."]}}